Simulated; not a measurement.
{"formula": "Tl2PbThS4", "space_group": "P2/m", "property": "refractive index and optical absorption", "method": {"name": "r²SCAN+rVV10 by independent particles, moved to HSE06's gap, without excitons, local fields, phonons or spin–orbit coupling", "program": "dft", "known_error": "In our tests on 54 crystals with direct gaps over 1.2 eV, it missed the refractive index measured below the gap by 3% on average, while Abbe numbers were about a quarter too high, and absorption near the edge was often only half the measured."}, "notes": ["If p, d or f levels of Tl and Pb form a band edge, spin–orbit coupling mixes them, which can brighten a weak or forbidden transition, though not one that parity forbids, and can shrink the spread between polarisations.", "The onsets share the error of HSE06's gap. In our tests on 56 compounds of Tl, Pb or Bi, HSE06 without spin–orbit coupling missed the measured gap by 0.5 eV on average, and was usually too wide.", "The remaining notes are on the crystal's structure and ground state.", "Without spin–orbit coupling, the gap in r²SCAN+rVV10 of a compound of Pb, Bi or Po can be far wider than the real one, as it is in PbTe and Bi₂Te₃.", "With spin–orbit coupling a gap in r²SCAN+rVV10 is usually too narrow, so it needn't be nearer the real one than the gap without."], "caution": "Some of these results are doubtful; see the notes after them.", "values": {"refractive_index_at_long_wavelengths": 2.81, "electronic_permittivity": 7.9, "refractive_index_at_589_nm": 3.15, "refractive_index_at_589_nm_by_polarisation": {"at 24° from c": 3.08, "along b": 3.16, "at 42° from a": 3.19}, "birefringence_at_long_wavelengths": 0.024, "birefringence_at_589_nm": 0.101, "abbe_number": null, "onset_of_direct_absorption_at_1_per_μm_eV": 2.25, "onset_above_band_gap_eV": 0.45, "onset_of_direct_absorption_at_10_per_μm_eV": 3.13, "direct_absorption_at_589_nm_per_μm": 0, "efficiency_of_an_ideal_solar_cell_0.5_μm_thick_by_direct_absorption_percent": 13.2}, "structure": {"cell": {"a": 7.293, "b": 4.206, "c": 7.727, "beta": 107.97}, "sites": [["Tl", "1a", 0, 0, 0], ["Tl", "1e", 0.5, 0.5, 0], ["Pb", "1f", 0, 0.5, 0.5], ["Th", "1g", 0.5, 0, 0.5], ["S", "2m", 0.2576, 0, 0.7117], ["S", "2n", 0.2795, 0.5, 0.2926]], "relaxed_in": "r²SCAN+rVV10", "starting_structure": "a calculated one from the Alexandria database"}, "ground_state": {"method": "r²SCAN+rVV10", "program": "dft", "energy_above_hull_meV_per_atom": 24, "magnetic_order": "none"}, "notes_on_the_results": {"notes": ["Every transition is moved up by 0.34 eV, which makes the least direct gap 2.17 eV, as in HSE06. The band gap in HSE06 is 1.80 eV, and without phonons nothing is absorbed between the two.", "The transition across r²SCAN+rVV10's least direct gap, at Γ, is weak: its Kane energy 2|p|²/m is 0.87 eV, as a mean over polarisations. The first transition at that point whose mean Kane energy is 1 eV or more lies 1.01 eV higher.", "Some polarisation reaches 1 per μm at 2.19 eV, and at 2.57 eV all of them do, a spread of 0.38 eV. The first polarisation lies at 40° from a and the last at 34° from c, 78° apart.", "Up to 9 eV, the mean ε₂, smoothed by 0.1 eV, has a peak of 18 at 4.8 eV.", "The mean index rises by 0.2889 from 656 to 486 nm, for an Abbe number of 7.4, which doesn't count, since the crystal absorbs at or near those wavelengths.", "Sunlight (AM1.5G) offers 19.7 mA/cm² above the band gap of 1.80 eV, of which a film 500 nm thick on a mirror, with no reflection at its front, absorbs 9.7 by direct transitions. With only the radiative loss of a perfect absorber with that gap, a film's efficiency would be 13.2%. With so indirect a gap a real film also absorbs with a phonon's help, as silicon does, and could be far more efficient.", "Spin–orbit coupling, which is left out, narrows the least direct gap by 0.37 eV, and may move the onsets by as much. The absorption at 589 nm could then be much stronger. A solar cell's efficiency could be far from this one."]}, "run_times": {"this_property": ["HSE06 single point with band energies (8 atoms, 72 k-points, bands at 4 k-points): 27 s on 16 vCPUs (Intel Xeon).", "r²SCAN+rVV10 single point with independent-particle optics (8 atoms, 80 k-points, 91 bands, k·p interpolation between the k-points): 43 s on 4 vCPUs (Intel Xeon).", "r²SCAN+rVV10 single point with independent-particle optics (8 atoms, 80 k-points, 1 k-point for the optics, 28 empty bands): 25 s on 4 vCPUs (Intel Xeon).", "Together these used 12 vCPU-minutes."]}}